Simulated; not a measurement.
{"formula": "TiPtSi", "space_group": "F-43m", "property": "second-order optical susceptibility", "method": {"name": "r²SCAN perturbation theory to third order, for the electrons at low frequency with the ions held", "program": "The DFT code, with our own scripts for the figures over directions", "known_error": "In our tests on CdTe, ZnGeP₂, GaAs and ZnO, whose gaps in r²SCAN are under 1.5 eV, the largest entries were 1.2, 1.2, 1.35 and 3.2 times those measured with infrared light (ZnO's by Zu et al., arXiv:2304.14532), and a smaller entry was far rougher."}, "notes": ["The response has local fields but no excitons, and keeps r²SCAN's own gap, which is about 1.1 eV on its k-mesh, though a mesh can miss the band edges.", "d is half of χ⁽²⁾, in Voigt's notation with x, y and z along a, b and c. Symmetry, and Kleinman's at low frequency, gives the entries that aren't listed, and all change sign in the inverted crystal.", "A powder's d is Kurtz and Perry's root mean square over orientations, which ignores phase matching. The largest d is a size, without its sign.", "A direction in square brackets is a lattice vector's.", "The values leave out spin–orbit coupling.", "The remaining notes are on the crystal's structure and ground state.", "In an intermetallic compound, boride, carbide or silicide of a transition metal, the gap in r²SCAN can be too wide as well as too narrow.", "With spin–orbit coupling a gap in r²SCAN is usually too narrow, so it needn't be nearer the real one than the gap without."], "caution": "The crystal's structure or ground state is in some doubt; see the notes after the results.", "structure": {"cell": {"a": 5.868}, "sites": [["Ti", "4a", 0, 0, 0], ["Pt", "4c", 0.25, 0.25, 0.25], ["Si", "4b", 0.5, 0.5, 0.5]], "relaxed_in": "r²SCAN", "starting_structure": "a calculated one from the Alexandria database"}, "values": {"powder_d_pm_per_V": 23.9, "largest_d_with_pump_and_harmonic_polarised_alike_pm_per_V": 32.7, "light_polarised_for_that_d": "along [111]", "d_pm_per_V": {"d14": 28.3}, "refractive_index": 4.033, "miller_ratio_pm_per_V": 0.007}, "ground_state": {"method": "r²SCAN", "program": "dft", "energy_above_hull_meV_per_atom": 12, "magnetic_order": "none"}, "notes_on_the_results": {"notes": ["Miller's ratio is the powder's d over the cube of the mean linear susceptibility. The run bounds its own numerical error at 0.34 pm/V in an entry of d.", "The remaining notes are on the crystal's structure and ground state.", "The crystal lies 12 meV per atom above another structure of this formula, one from the Materials Project in space group Pnma."]}, "run_times": {"this_property": ["r²SCAN DFPT Raman tensors and χ⁽²⁾ with their ground state (3 atoms, 6×6×6 k-mesh, 8×8×8 k-mesh for the density and further k-points of its own for the field's response): 19 s on 16 vCPUs (Intel Xeon)."]}}